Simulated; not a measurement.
{"formula": "Ca3PtSi3", "space_group": "C2/m", "property": "surface energy and work function", "of": {"face": "(0 0 1)", "terminations": ["Ca, with Pt at 0.22 Å beneath it as cut", "CaSi, with CaSi at 2.01 Å, CaSi at 4.02 Å and CaSi at 6.03 Å beneath it as cut"]}, "method": {"name": "r²SCAN on a slab", "program": "dft", "known_error": "In our r²SCAN tests, work functions were 0.2 eV too low on average and up to 0.7 (37 faces of 16 crystals), and five elements' mean surface energies within 21% of measurement; compounds' are untested."}, "notes": ["The surface stress is rough: in our test on one face of a metal, it went from 0.8 to 1.9 N/m with the mesh and the thickness.", "The cut breaks 13.0 Ca–Ca (3.59 to 3.69 Å), 13.0 Ca–Si (3.02 to 3.04 Å), 8.7 Ca–Pt (3.16 Å) and 4.3 Pt–Si (2.52 Å) bonds per nm², for the two new faces together.", "The slab's two sides differ, so its energy and stress are their means, and any pair of numbers is in the order of the terminations.", "The slab is bare and stoichiometric. A learned potential (PET-OMat) chose its cut and starting positions, from which r²SCAN relaxed it, with its middle held. A reconstruction may have been missed, and no other thickness was tried.", "The values leave out spin–orbit coupling."], "values": {"mean_surface_energy_J_per_m2": 0.85, "work_function_eV": [2.47, 3.23], "mean_tensile_surface_stress_averaged_over_directions_N_per_m": 1.0, "outer_atoms_move_out_from_slab_middle_A": [{"Ca": 0.03}, {"Ca": 0.17, "Si": -0.03}]}, "structure": {"cell": {"a": 10.578, "b": 4.366, "c": 13.96, "beta": 111.01}, "sites": [["Ca", "4i", 0.0321, 0, 0.379], ["Ca", "4i", 0.103, 0, 0.9221], ["Ca", "4i", 0.248, 0, 0.2306], ["Pt", "4i", 0.2477, 0, 0.6042], ["Si", "4i", 0.3624, 0, 0.4624], ["Si", "4i", 0.3979, 0, 0.9237], ["Si", "4i", 0.4524, 0, 0.7682]], "relaxed_in": "r²SCAN", "starting_structure": "a calculated one from the Alexandria database", "slab": {"atoms": 14, "thickness_A": 13.0, "surface_cell": {"a": 4.37, "b": 5.72, "gamma": 67.6}}}, "ground_state": {"method": "r²SCAN", "program": "dft", "energy_above_hull_meV_per_atom": 19, "magnetic_order": "none"}, "run_times": {"this_property": ["The learned potential PET-OMat, first guess at the structure, which DFT may not use (14 atoms): 8 s on 4 vCPUs (AMD EPYC).", "The learned potential PET-OMat, screening and relaxations of candidate slabs, 3 runs (at most 112 atoms): from 29 s (1 face) to 7.2 min (15 faces) on 16 vCPUs (AMD EPYC), summing to 8.4 min.", "r²SCAN relaxation in a fixed cell, 3 runs (cell with vacuum): from 28 s (14 atoms, 81 k-points, 6 steps) to 2.5 min (70 atoms, 12 k-points, 7 steps) on 16 vCPUs (Intel Xeon), summing to 3.8 min.", "r²SCAN single point, 6 runs: from 24 s (14 atoms, 169 k-points, cell with vacuum) to 2.2 min (70 atoms, 24 k-points, cell with vacuum) on 16 vCPUs (Intel Xeon), summing to 6.6 min.", "Together these used 5.0 vCPU-hours.", "These runs were for 3 cuts of its faces together."]}}